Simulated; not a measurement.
{"formula": "W2CoB2", "space_group": "Immm", "property": "Bader charges", "method": {"name": "r²SCAN, with Bader's analysis of the density", "program": "our DFT code", "known_error": "In our tests on over 100 crystals, our DFT code's and VASP's mean charges of an element differed by 0.01 e in the median, and by about 0.3 e at most, in perchlorates, where our DFT code's match a calculation with all the electrons."}, "notes": ["A Bader charge is not an oxidation state: in a salt it's usually smaller, and in an alloy it also counts how the atoms share the space.", "Our own script averages the atoms' charges, and gives any maximum of the density on a bond between two like atoms of a non-metal or metalloid to those atoms.", "Electrons between the atoms, as in an electride, count as an atom's unless the density has a maximum there.", "The values leave out spin–orbit coupling."], "values": {"mean_charges_e": {"W": 0.91, "Co": -0.26, "B": -0.78}, "mean_basin_volumes_Å3": {"W": 12.6, "Co": 9.8, "B": 7.9}}, "structure": {"cell": {"a": 3.168, "b": 4.54, "c": 7.063}, "sites": [["W", "4i", 0, 0, 0.2989], ["Co", "2b", 0, 0.5, 0.5], ["B", "4g", 0, 0.2927, 0]], "relaxed_in": "r²SCAN", "starting_structure": "a measured one from the Crystallography Open Database"}, "ground_state": {"method": "r²SCAN", "program": "our DFT code", "energy_above_hull_meV_per_atom": 0, "magnetic_order": "none"}, "run_times": {"this_property": ["Our DFT code, r²SCAN single point with Bader charges (5 atoms, 1,728 k-points): 31 s on 4 vCPUs (Intel Xeon)."]}}